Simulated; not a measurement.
{"formula": "Ac3MoN5", "space_group": "I4/mcm", "property": "orbital make-up of the electronic states", "method": {"name": "r²SCAN, with Löwdin's projections of the states", "program": "our DFT code", "known_error": "In our tests on 61 crystals, our DFT code and VASP agreed within 0.05 eV on a centre and 1 point on a share nine times in ten, but another choice of orbitals often changes a share by 10 to 60% of itself, and typically moves a centre by 0.1 eV, or by 0.3 for an early metal's d and 0.7 for a metal's p."}, "notes": ["Our DFT code projects the states on free atoms' orbitals, made orthogonal by Löwdin's method, and our own script averages over energy, so counts and shares are approximate.", "A shell's centre is the mean energy of the middle 80% of its filled states, over all its element's atoms, and its marks are the means around their 10% and 90% points. Its count includes its share of the bonds, so a formally empty shell has one too.", "What a shell has below the lowest energy that is counted, as in the 2s bands of N, O and F, is left out, so its count can be short.", "Energies are from the valence-band top, and states are counted down to −12 eV. A shell may have gaps between its marks, so its centre is a mean and needn't be a level. Weight in a distant band can pull a mark far out, and the centre too.", "The shares of the highest filled and the lowest empty state are means over any states that are degenerate with them. Those within 0.3 eV can differ, since a flatter band nearby can outweigh that state.", "The rest of the states lies in shells that aren't named, such as most elements' outer s, or in no orbital, as between the atoms. Most metals' empty p shells aren't projected on, so their neighbours' counts and shares take in part of that weight.", "The d shell of Ac is wide enough to take in part of the neighbours' states, so its weight in the filled states can be too high.", "The f shell of Ac is empty in the free atom, so its count is mixed in from other states, and its weight in the filled states depends much on the projection.", "r²SCAN puts the empty f levels of Ac too low, so their share of the lowest empty states can be too high.", "The values leave out spin–orbit coupling.", "The remaining notes are on the crystal's structure and ground state.", "With spin–orbit coupling a gap in r²SCAN is usually too narrow, so it needn't be nearer the real one than the gap without."], "values": {"filled_shells": {"Ac 6d": {"electrons_per_atom": 1.3, "centre_eV": -2.9, "lower_mark_eV": -5.7, "upper_mark_eV": -1.1}, "Ac 5f": {"electrons_per_atom": 0.4, "centre_eV": -2.35, "lower_mark_eV": -5.8, "upper_mark_eV": -0.6}, "Mo 4d": {"electrons_per_atom": 3.8, "centre_eV": -4.61, "lower_mark_eV": -5.3, "upper_mark_eV": -3.5}, "N 2p": {"electrons_per_atom": 3.9, "centre_eV": -2.77, "lower_mark_eV": -4.8, "upper_mark_eV": -0.9}}, "shares_within_0.3_eV_of_the_valence_band_top_percent": {"N 2p": 75, "Ac 6d": 9, "Ac 5f": 8, "Mo 4d": 1, "the rest": 8}, "shares_within_0.3_eV_of_the_conduction_band_bottom_percent": {"Ac 6d": 54, "Mo 4d": 22, "N 2p": 13, "Ac 5f": 6, "the rest": 5}, "shares_of_the_highest_filled_state_percent": {"N 2p": 79, "Ac 5f": 9, "Ac 6d": 5, "the rest": 7}, "shares_of_the_lowest_empty_state_percent": {"Ac 6d": 56, "Mo 4d": 24, "N 2p": 9, "Ac 5f": 5, "the rest": 6}}, "structure": {"cell": {"a": 7.204, "c": 11.937}, "sites": [["Ac", "4a", 0, 0, 0.25], ["Ac", "8h", 0.1789, 0.6789, 0], ["Mo", "4b", 0, 0.5, 0.25], ["N", "4c", 0, 0, 0], ["N", "16l", 0.1444, 0.6444, 0.3446]], "relaxed_in": "r²SCAN", "starting_structure": "a calculated one from the Alexandria database"}, "ground_state": {"method": "r²SCAN", "program": "our DFT code", "energy_above_hull_meV_per_atom": 0, "magnetic_order": "none"}, "notes_on_the_results": {"notes": ["The remaining notes are on the crystal's structure and ground state.", "At its size, the gap in r²SCAN is typically 20 to 40% too narrow, by our tests, and can be under half the real one."]}, "run_times": {"this_property": ["Our DFT code, r²SCAN single point with density of states (18 atoms, 5×5×5 k-mesh, 10×10×10 k-mesh for the density of states): 86 s on 16 vCPUs (Intel Xeon)."]}}